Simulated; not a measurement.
{"material": "amorphous Zr₀.₉Hf₀.₁O₂ on 3C-SiC", "family": "amorphous insulators on silicon, germanium and other cubic channels", "design": {"channel": "3C-SiC", "host": "Zr", "guest": "Hf", "share": 0.1, "nitrogen": 0}, "what": "one periodic stack of amorphous Zr₀.₉Hf₀.₁O₂ and 3C-SiC(001), with two interfaces", "formula": "Hf3Zr24C60O74Si70", "method": "A stack is periodic, with two abrupt interfaces on 3C-SiC(001), and has no native oxide, interlayer, hydrogen or fixed charge. Both of the channel's faces end in Si. The insulator has just enough extra anions to take the electrons of the faces' cut bonds. The insulator was melted and quenched between the faces by the learned potential PET-MAD, with every mass set to 25 u, under restraints that keep the channel whole, its back bonds free of anions, the anions apart and the film unpolarised. Then r²SCAN relaxed it for up to about eight steps at one k-point, with the channel's inner planes held, and lined up the two sides by the potentials at their atoms. The insulator's edges are medians over 6 cells of the glass alone, which PET-MAD quenched and r²SCAN relaxed. They are from PBE0 with 1/ε∞ of exact exchange, in one snapshot of PET-MAD's zero-point and 300 K vibrations. The channel's edges are HSE06's at r²SCAN's lattice, with the valence edge raised as spin–orbit coupling raises r²SCAN's. The code is our DFT code, but for the channel's lattice and spin–orbit shift and the glass's ε∞, which are VASP's.", "check_against_measurements": {"summary": "This method failed its check, against internal photoemission from one group on 12 channels and photoemission from seven groups on silicon. Between channels, a change in the insulator's conduction edge over the channel's valence edge was 0.68 eV off (root mean square), where 0.5 was allowed and predicting no change gives 0.70. A change of insulator was 0.69 eV off for electrons, against 0.64, and 0.87 for holes, against 0.92. Without silica, both were about twice as far off as predicting no change. Against internal photoemission, the conduction edges of insulators other than silica lay 0.5 eV too low on silicon, on average, and 0.5 eV too high on germanium. Barriers for holes were 0.7 eV too high on average, and Al₂O₃'s and HfO₂'s on silicon 0.9 to 2.3 eV too high. Nine of the alloy channels weren't compared, SiGe among them. The channel's gap, which the barrier for electrons subtracts, is unchecked, as are the density, the permittivity and the bonds.", "properties": {}}, "caveats": ["The potential feels no long-range field, and it sets where the ions near the interface end up, and so the interface's dipole. Melting eight pairs again in r²SCAN moved their mean barriers by up to 0.7 eV, and the standard errors leave that out.", "A stack has a gap if r²SCAN gives it over 0.3 eV at its one k-point. The others are averaged in, and the mean is unsound if they are the majority.", "By our own rule, a cell is partly crystallised if its cations' strongest Bragg peak is over half a perfect crystal's. Glassy ones have 0.15 to 0.4 of it, and some lie between.", "The hybrid's gaps of these glasses can miss those of real films by about 2 eV either way. Silica's is 9.9 eV against a measured 8.9 (Afanas'ev and Stesmans, 2000)."], "this_stack": {"electron_barrier_ev": 2.327, "hole_barrier_ev": 1.029, "r2scan_gap_at_one_k_point_ev": 2.577}, "mean_of_all_stacks": {"electron_barrier_ev": 2.061, "hole_barrier_ev": 1.294, "percent_with_a_gap": 100.0}, "partly_crystallised": false, "strongest_bragg_peak_of_the_cations": 0.323, "mean_atom_of_the_channel_faces": {"bonds_to_insulator_anions": 2.0, "bonds_to_insulator_cations": 0.0, "bonds_along_the_face": 0.0, "share_with_under_four_bonds": 0.0}, "largest_force_left_ev_angstrom": 0.558, "quench_ps": 13.8, "structure_from_learned_potential": {"lattice_angstrom": [[8.708, 4.354, 0.0], [-4.354, 8.708, 0.0], [0.0, 0.0, 29.641]], "sites_fractional": [["Si", 0.0184, 0.0051, 0.4373], ["Si", 0.3049, 0.1006, 0.4387], ["Si", 0.1831, 0.3928, 0.4372], ["Si", 0.4695, 0.4799, 0.4403], ["Si", 0.3772, 0.7896, 0.4472], ["Si", 0.7285, 0.9218, 0.4438], ["Si", 0.5961, 0.1989, 0.4376], ["Si", 0.8925, 0.2973, 0.4392], ["Si", 0.8097, 0.6169, 0.4482], ["Si", 0.0958, 0.6962, 0.4353], ["C", 0.247, 0.2464, 0.4024], ["C", 0.354, 0.9438, 0.4064], ["C", 0.4456, 0.6468, 0.4084], ["C", 0.5419, 0.3459, 0.4018], ["C", 0.6545, 0.0508, 0.4032], ["C", 0.7502, 0.7571, 0.4088], ["C", 0.8384, 0.4555, 0.408], ["C", 0.9504, 0.1511, 0.4026], ["C", 0.0531, 0.8508, 0.4018], ["C", 0.1441, 0.5457, 0.4014], ["Si", 0.0988, 0.1996, 0.3659], ["Si", 0.2041, 0.8996, 0.3666], ["Si", 0.2983, 0.5989, 0.3671], ["Si", 0.396, 0.2973, 0.3656], ["Si", 0.5024, 0.9964, 0.368], ["Si", 0.5985, 0.7008, 0.3704], ["Si", 0.6947, 0.4023, 0.3681], ["Si", 0.801, 0.1006, 0.366], ["Si", 0.8988, 0.8013, 0.3672], ["Si", 0.9923, 0.499, 0.3671], ["C", 0.15, 0.05, 0.3305], ["C", 0.45, 0.15, 0.3305], ["C", 0.35, 0.45, 0.3305], ["C", 0.65, 0.55, 0.3305], ["C", 0.55, 0.85, 0.3305], ["C", 0.85, 0.95, 0.3305], ["C", 0.75, 0.25, 0.3305], ["C", 0.05, 0.35, 0.3305], ["C", 0.95, 0.65, 0.3305], ["C", 0.25, 0.75, 0.3305], ["Si", 0.0, 0.0, 0.2938], ["Si", 0.3, 0.1, 0.2938], ["Si", 0.2, 0.4, 0.2938], ["Si", 0.5, 0.5, 0.2938], ["Si", 0.4, 0.8, 0.2938], ["Si", 0.7, 0.9, 0.2938], ["Si", 0.6, 0.2, 0.2938], ["Si", 0.9, 0.3, 0.2938], ["Si", 0.8, 0.6, 0.2938], ["Si", 0.1, 0.7, 0.2938], ["C", 0.25, 0.25, 0.2571], ["C", 0.35, 0.95, 0.2571], ["C", 0.45, 0.65, 0.2571], ["C", 0.55, 0.35, 0.2571], ["C", 0.65, 0.05, 0.2571], ["C", 0.75, 0.75, 0.2571], ["C", 0.85, 0.45, 0.2571], ["C", 0.95, 0.15, 0.2571], ["C", 0.05, 0.85, 0.2571], ["C", 0.15, 0.55, 0.2571], ["Si", 0.1, 0.2, 0.2203], ["Si", 0.2, 0.9, 0.2203], ["Si", 0.3, 0.6, 0.2203], ["Si", 0.4, 0.3, 0.2203], ["Si", 0.5, 1.0, 0.2203], ["Si", 0.6, 0.7, 0.2203], ["Si", 0.7, 0.4, 0.2203], ["Si", 0.8, 0.1, 0.2203], ["Si", 0.9, 0.8, 0.2203], ["Si", 1.0, 0.5, 0.2203], ["C", 0.15, 0.05, 0.1836], ["C", 0.45, 0.15, 0.1836], ["C", 0.35, 0.45, 0.1836], ["C", 0.65, 0.55, 0.1836], ["C", 0.55, 0.85, 0.1836], ["C", 0.85, 0.95, 0.1836], ["C", 0.75, 0.25, 0.1836], ["C", 0.05, 0.35, 0.1836], ["C", 0.95, 0.65, 0.1836], ["C", 0.25, 0.75, 0.1836], ["Si", 0.0, 0.0, 0.1469], ["Si", 0.3, 0.1, 0.1469], ["Si", 0.2, 0.4, 0.1469], ["Si", 0.5, 0.5, 0.1469], ["Si", 0.4, 0.8, 0.1469], ["Si", 0.7, 0.9, 0.1469], ["Si", 0.6, 0.2, 0.1469], ["Si", 0.9, 0.3, 0.1469], ["Si", 0.8, 0.6, 0.1469], ["Si", 0.1, 0.7, 0.1469], ["C", 0.25, 0.25, 0.1102], ["C", 0.35, 0.95, 0.1102], ["C", 0.45, 0.65, 0.1102], ["C", 0.55, 0.35, 0.1102], ["C", 0.65, 0.05, 0.1102], ["C", 0.75, 0.75, 0.1102], ["C", 0.85, 0.45, 0.1102], ["C", 0.95, 0.15, 0.1102], ["C", 0.05, 0.85, 0.1102], ["C", 0.15, 0.55, 0.1102], ["Si", 0.0982, 0.1988, 0.0719], ["Si", 0.2033, 0.9019, 0.0718], ["Si", 0.3001, 0.6025, 0.0756], ["Si", 0.3993, 0.3025, 0.0747], ["Si", 0.5002, 0.0022, 0.0702], ["Si", 0.5989, 0.7045, 0.0733], ["Si", 0.6989, 0.3992, 0.0753], ["Si", 0.8003, 0.0991, 0.0706], ["Si", 0.9013, 0.8022, 0.0733], ["Si", 0.9992, 0.4995, 0.0759], ["C", 0.1552, 0.0514, 0.0302], ["C", 0.4507, 0.1597, 0.035], ["C", 0.3468, 0.4544, 0.0402], ["C", 0.6487, 0.5493, 0.0408], ["C", 0.5506, 0.8537, 0.03], ["C", 0.8561, 0.9489, 0.0309], ["C", 0.7457, 0.254, 0.0358], ["C", 0.0442, 0.3531, 0.038], ["C", 0.9512, 0.6475, 0.0401], ["C", 0.2544, 0.7474, 0.0375], ["Si", 0.0161, 0.9748, 0.9918], ["Si", 0.3008, 0.1405, 0.9963], ["Si", 0.1935, 0.4151, 0.0051], ["Si", 0.4979, 0.504, 0.006], ["Si", 0.3993, 0.7774, 0.9958], ["Si", 0.7161, 0.8743, 0.9926], ["Si", 0.5929, 0.227, 0.9978], ["Si", 0.8909, 0.3213, 0.0009], ["Si", 0.8, 0.5945, 0.0063], ["Si", 0.1029, 0.6877, 0.005], ["O", 0.5657, 0.4276, 0.6443], ["O", 0.5814, 0.0389, 0.5847], ["Zr", 0.0889, 0.7298, 0.8166], ["Zr", 0.9715, 0.3263, 0.5855], ["O", 0.6807, 0.5134, 0.7169], ["Zr", 0.1115, 0.5742, 0.6626], ["O", 0.1487, 0.5516, 0.976], ["O", 0.2696, 0.5995, 0.8195], ["O", 0.9145, 0.1403, 0.5526], ["O", 0.2714, 0.4346, 0.7045], ["O", 0.5819, 0.7441, 0.8359], ["O", 0.0537, 0.7909, 0.5474], ["O", 0.6478, 0.955, 0.4898], ["O", 0.9681, 0.6493, 0.4671], ["Zr", 0.5311, 0.0478, 0.727], ["O", 0.676, 0.0042, 0.7752], ["O", 0.8842, 0.9582, 0.4665], ["O", 0.3211, 0.4395, 0.4651], ["O", 0.3338, 0.8384, 0.9504], ["O", 0.8461, 0.4647, 0.9762], ["O", 0.0488, 0.268, 0.707], ["Zr", 0.2262, 0.0452, 0.8041], ["O", 0.4319, 0.4537, 0.7742], ["Zr", 0.8893, 0.6734, 0.5539], ["Zr", 0.7061, 0.1993, 0.8102], ["O", 0.509, 0.1905, 0.8253], ["O", 0.2409, 0.6341, 0.6091], ["O", 0.4288, 0.21, 0.6867], ["Zr", 0.8243, 0.5213, 0.7681], ["O", 0.0347, 0.5435, 0.7835], ["Zr", 0.4771, 0.2309, 0.8901], ["O", 0.9155, 0.7513, 0.8493], ["O", 0.583, 0.4675, 0.4784], ["O", 0.6992, 0.2539, 0.8781], ["O", 0.3574, 0.2539, 0.6044], ["Zr", 0.336, 0.7614, 0.5567], ["Zr", 0.2225, 0.9654, 0.9125], ["O", 0.6275, 0.2427, 0.7379], ["O", 0.6153, 0.155, 0.9494], ["O", 0.2252, 0.7368, 0.4663], ["O", 0.4657, 0.7941, 0.6057], ["O", 0.815, 0.0376, 0.8481], ["Zr", 0.8541, 0.2146, 0.7041], ["Zr", 0.8037, 0.1101, 0.9143], ["O", 0.1363, 0.391, 0.6301], ["O", 0.5379, 0.3727, 0.9755], ["Zr", 0.7657, 0.5549, 0.653], ["O", 0.0398, 0.3437, 0.4628], ["Zr", 0.5014, 0.3969, 0.7129], ["O", 0.6376, 0.2805, 0.5597], ["O", 0.0352, 0.8387, 0.646], ["O", 0.2009, 0.7215, 0.7006], ["Zr", 0.5553, 0.2215, 0.6224], ["Zr", 0.4885, 0.5581, 0.8321], ["Zr", 0.7515, 0.8452, 0.8199], ["O", 0.7664, 0.7689, 0.6689], ["Zr", 0.6363, 0.4872, 0.5425], ["O", 0.7356, 0.9399, 0.9429], ["Zr", 0.2851, 0.4339, 0.5804], ["O", 0.3585, 0.0924, 0.9476], ["O", 0.7521, 0.7191, 0.9754], ["O", 0.8546, 0.3048, 0.7688], ["O", 0.8993, 0.0182, 0.7094], ["O", 0.9364, 0.583, 0.7], ["O", 0.9508, 0.5725, 0.6123], ["O", 0.7428, 0.6494, 0.4986], ["O", 0.1293, 0.3896, 0.5445], ["O", 0.9087, 0.2209, 0.9595], ["Hf", 0.6408, 0.8833, 0.6305], ["O", 0.2406, 0.9217, 0.5912], ["O", 0.3774, 0.9963, 0.768], ["O", 0.0344, 0.027, 0.9377], ["O", 0.0825, 0.8863, 0.772], ["O", 0.6807, 0.4825, 0.8132], ["O", 0.4882, 0.8914, 0.6826], ["O", 0.8495, 0.4529, 0.5438], ["O", 0.7465, 0.2352, 0.4667], ["O", 0.6678, 0.0814, 0.6644], ["O", 0.4501, 0.1544, 0.4644], ["O", 0.2913, 0.1116, 0.8679], ["Zr", 0.2153, 0.4371, 0.7731], ["Zr", 0.9552, 0.8297, 0.7117], ["O", 0.1598, 0.0519, 0.4652], ["O", 0.0576, 0.817, 0.9743], ["O", 0.8265, 0.7443, 0.7642], ["Zr", 0.7251, 0.0751, 0.5386], ["Hf", 0.0273, 0.9579, 0.591], ["Hf", 0.2918, 0.8533, 0.6569], ["O", 0.4351, 0.8125, 0.4976], ["O", 0.1967, 0.8744, 0.8527], ["O", 0.2373, 0.285, 0.975], ["O", 0.2299, 0.0205, 0.6846], ["Zr", 0.2071, 0.2173, 0.668], ["O", 0.0665, 0.1453, 0.6197], ["O", 0.4452, 0.4253, 0.8813], ["O", 0.1927, 0.245, 0.7902], ["O", 0.8303, 0.3352, 0.6449], ["O", 0.4581, 0.6329, 0.9749], ["O", 0.6986, 0.6363, 0.5904], ["O", 0.4282, 0.5562, 0.5499], ["O", 0.8126, 0.8962, 0.5786]]}, "structure_after_r2scan": {"lattice_angstrom": [[8.708, 4.354, 0.0], [-4.354, 8.708, 0.0], [0.0, 0.0, 29.641]], "sites_fractional": [["Si", 0.0193, 0.0056, 0.4374], ["Si", 0.3061, 0.1002, 0.4386], ["Si", 0.187, 0.3934, 0.4373], ["Si", 0.475, 0.4798, 0.4404], ["Si", 0.3834, 0.7873, 0.4455], ["Si", 0.7281, 0.9211, 0.4444], ["Si", 0.5973, 0.1988, 0.4377], ["Si", 0.8963, 0.2975, 0.4386], ["Si", 0.8138, 0.6148, 0.4483], ["Si", 0.1001, 0.6972, 0.4352], ["C", 0.2485, 0.2465, 0.4025], ["C", 0.3554, 0.9436, 0.4062], ["C", 0.4482, 0.6449, 0.4074], ["C", 0.5439, 0.3451, 0.4017], ["C", 0.6553, 0.05, 0.4036], ["C", 0.7518, 0.7563, 0.4096], ["C", 0.841, 0.4556, 0.4079], ["C", 0.9518, 0.1507, 0.4025], ["C", 0.0538, 0.8511, 0.4021], ["C", 0.1461, 0.5462, 0.4015], ["Si", 0.1, 0.1998, 0.366], ["Si", 0.2047, 0.8997, 0.3667], ["Si", 0.2998, 0.5987, 0.367], ["Si", 0.3973, 0.2975, 0.3657], ["Si", 0.5032, 0.9969, 0.368], ["Si", 0.5999, 0.7004, 0.3703], ["Si", 0.6959, 0.4021, 0.368], ["Si", 0.8014, 0.1004, 0.3662], ["Si", 0.8997, 0.8016, 0.3675], ["Si", 0.9943, 0.4995, 0.3672], ["C", 0.15, 0.05, 0.3305], ["C", 0.45, 0.15, 0.3305], ["C", 0.35, 0.45, 0.3305], ["C", 0.65, 0.55, 0.3305], ["C", 0.55, 0.85, 0.3305], ["C", 0.85, 0.95, 0.3305], ["C", 0.75, 0.25, 0.3305], ["C", 0.05, 0.35, 0.3305], ["C", 0.95, 0.65, 0.3305], ["C", 0.25, 0.75, 0.3305], ["Si", 0.0, 0.0, 0.2938], ["Si", 0.3, 0.1, 0.2938], ["Si", 0.2, 0.4, 0.2938], ["Si", 0.5, 0.5, 0.2938], ["Si", 0.4, 0.8, 0.2938], ["Si", 0.7, 0.9, 0.2938], ["Si", 0.6, 0.2, 0.2938], ["Si", 0.9, 0.3, 0.2938], ["Si", 0.8, 0.6, 0.2938], ["Si", 0.1, 0.7, 0.2938], ["C", 0.25, 0.25, 0.2571], ["C", 0.35, 0.95, 0.2571], ["C", 0.45, 0.65, 0.2571], ["C", 0.55, 0.35, 0.2571], ["C", 0.65, 0.05, 0.2571], ["C", 0.75, 0.75, 0.2571], ["C", 0.85, 0.45, 0.2571], ["C", 0.95, 0.15, 0.2571], ["C", 0.05, 0.85, 0.2571], ["C", 0.15, 0.55, 0.2571], ["Si", 0.1, 0.2, 0.2203], ["Si", 0.2, 0.9, 0.2203], ["Si", 0.3, 0.6, 0.2203], ["Si", 0.4, 0.3, 0.2203], ["Si", 0.5, 1.0, 0.2203], ["Si", 0.6, 0.7, 0.2203], ["Si", 0.7, 0.4, 0.2203], ["Si", 0.8, 0.1, 0.2203], ["Si", 0.9, 0.8, 0.2203], ["Si", 1.0, 0.5, 0.2203], ["C", 0.15, 0.05, 0.1836], ["C", 0.45, 0.15, 0.1836], ["C", 0.35, 0.45, 0.1836], ["C", 0.65, 0.55, 0.1836], ["C", 0.55, 0.85, 0.1836], ["C", 0.85, 0.95, 0.1836], ["C", 0.75, 0.25, 0.1836], ["C", 0.05, 0.35, 0.1836], ["C", 0.95, 0.65, 0.1836], ["C", 0.25, 0.75, 0.1836], ["Si", 0.0, 0.0, 0.1469], ["Si", 0.3, 0.1, 0.1469], ["Si", 0.2, 0.4, 0.1469], ["Si", 0.5, 0.5, 0.1469], ["Si", 0.4, 0.8, 0.1469], ["Si", 0.7, 0.9, 0.1469], ["Si", 0.6, 0.2, 0.1469], ["Si", 0.9, 0.3, 0.1469], ["Si", 0.8, 0.6, 0.1469], ["Si", 0.1, 0.7, 0.1469], ["C", 0.25, 0.25, 0.1102], ["C", 0.35, 0.95, 0.1102], ["C", 0.45, 0.65, 0.1102], ["C", 0.55, 0.35, 0.1102], ["C", 0.65, 0.05, 0.1102], ["C", 0.75, 0.75, 0.1102], ["C", 0.85, 0.45, 0.1102], ["C", 0.95, 0.15, 0.1102], ["C", 0.05, 0.85, 0.1102], ["C", 0.15, 0.55, 0.1102], ["Si", 0.0995, 0.1985, 0.0719], ["Si", 0.2028, 0.9023, 0.0712], ["Si", 0.3002, 0.6025, 0.0754], ["Si", 0.3995, 0.302, 0.0745], ["Si", 0.5006, 0.0014, 0.0701], ["Si", 0.5997, 0.7031, 0.0728], ["Si", 0.6988, 0.3991, 0.0756], ["Si", 0.8001, 0.0973, 0.071], ["Si", 0.9013, 0.8015, 0.0726], ["Si", 0.9994, 0.4995, 0.0758], ["C", 0.1558, 0.0529, 0.03], ["C", 0.4512, 0.1585, 0.0352], ["C", 0.3471, 0.454, 0.0403], ["C", 0.6497, 0.5474, 0.0406], ["C", 0.5514, 0.8522, 0.03], ["C", 0.8555, 0.9482, 0.0312], ["C", 0.7456, 0.2533, 0.0377], ["C", 0.0463, 0.3534, 0.0389], ["C", 0.9506, 0.6455, 0.0399], ["C", 0.2543, 0.7475, 0.0376], ["Si", 0.014, 0.9847, 0.9905], ["Si", 0.3022, 0.1396, 0.9962], ["Si", 0.194, 0.4151, 0.0051], ["Si", 0.4981, 0.5023, 0.0061], ["Si", 0.3997, 0.7766, 0.996], ["Si", 0.7178, 0.8708, 0.9928], ["Si", 0.5957, 0.2252, 0.9991], ["Si", 0.8933, 0.3137, 0.0039], ["Si", 0.8016, 0.5882, 0.0055], ["Si", 0.1018, 0.6901, 0.005], ["O", 0.6066, 0.4159, 0.6415], ["O", 0.65, 0.0267, 0.5909], ["Zr", 0.1229, 0.7197, 0.8158], ["Zr", 0.0005, 0.312, 0.5846], ["O", 0.7261, 0.4835, 0.7151], ["Zr", 0.1517, 0.5668, 0.6603], ["O", 0.1478, 0.5521, 0.9766], ["O", 0.2981, 0.5889, 0.819], ["O", 0.9381, 0.1254, 0.5525], ["O", 0.305, 0.4297, 0.7008], ["O", 0.6124, 0.736, 0.8348], ["O", 0.1017, 0.7691, 0.5463], ["O", 0.6505, 0.9537, 0.4914], ["O", 0.9737, 0.6509, 0.4679], ["Zr", 0.5722, 0.0429, 0.724], ["O", 0.7122, 0.9996, 0.7732], ["O", 0.885, 0.9619, 0.4674], ["O", 0.3258, 0.4403, 0.4648], ["O", 0.3359, 0.8388, 0.9505], ["O", 0.8471, 0.4531, 0.9767], ["O", 0.0907, 0.2618, 0.7075], ["Zr", 0.2692, 0.0376, 0.8014], ["O", 0.4616, 0.4671, 0.7697], ["Zr", 0.9242, 0.6618, 0.5508], ["Zr", 0.7223, 0.1929, 0.8123], ["O", 0.5316, 0.1454, 0.8332], ["O", 0.2639, 0.6148, 0.6031], ["O", 0.4582, 0.2029, 0.6844], ["Zr", 0.8536, 0.5109, 0.7696], ["O", 0.064, 0.5298, 0.7837], ["Zr", 0.4896, 0.2209, 0.8928], ["O", 0.9441, 0.7413, 0.8456], ["O", 0.5922, 0.4643, 0.4773], ["O", 0.7218, 0.2518, 0.8802], ["O", 0.386, 0.2392, 0.6025], ["Zr", 0.3322, 0.7472, 0.5514], ["Zr", 0.2316, 0.9646, 0.9104], ["O", 0.6159, 0.2405, 0.7504], ["O", 0.6261, 0.1536, 0.9511], ["O", 0.2308, 0.7378, 0.4654], ["O", 0.4828, 0.7785, 0.5978], ["O", 0.8318, 0.0282, 0.8501], ["Zr", 0.8941, 0.2098, 0.7046], ["Zr", 0.8167, 0.1024, 0.9153], ["O", 0.1666, 0.3803, 0.6274], ["O", 0.5381, 0.3696, 0.9764], ["Zr", 0.8065, 0.5398, 0.6522], ["O", 0.0423, 0.3451, 0.4625], ["Zr", 0.5325, 0.3878, 0.7115], ["O", 0.6533, 0.2673, 0.556], ["O", 0.0566, 0.8356, 0.6458], ["O", 0.2587, 0.7106, 0.6928], ["Zr", 0.586, 0.2112, 0.6225], ["Zr", 0.516, 0.5526, 0.8308], ["Zr", 0.7791, 0.84, 0.8185], ["O", 0.7878, 0.7528, 0.6669], ["Zr", 0.6554, 0.4796, 0.5412], ["O", 0.7386, 0.936, 0.943], ["Zr", 0.3112, 0.4152, 0.5766], ["O", 0.3637, 0.0916, 0.9477], ["O", 0.754, 0.715, 0.9754], ["O", 0.8759, 0.2918, 0.7687], ["O", 0.9343, 0.013, 0.7111], ["O", 0.9777, 0.5819, 0.6984], ["O", 0.984, 0.5726, 0.6097], ["O", 0.755, 0.6376, 0.5], ["O", 0.1527, 0.3722, 0.5415], ["O", 0.9203, 0.1891, 0.9699], ["Hf", 0.6725, 0.8295, 0.6165], ["O", 0.2685, 0.9151, 0.5892], ["O", 0.4153, 0.9834, 0.7629], ["O", 0.0394, 0.0201, 0.9335], ["O", 0.1165, 0.8659, 0.7682], ["O", 0.7075, 0.4672, 0.8133], ["O", 0.5387, 0.903, 0.671], ["O", 0.8687, 0.441, 0.5454], ["O", 0.751, 0.2344, 0.4665], ["O", 0.7107, 0.1345, 0.673], ["O", 0.4508, 0.1538, 0.4644], ["O", 0.2972, 0.1138, 0.8677], ["Zr", 0.2474, 0.4307, 0.7698], ["Zr", 0.9762, 0.8203, 0.7107], ["O", 0.1611, 0.0519, 0.4652], ["O", 0.0557, 0.822, 0.9762], ["O", 0.844, 0.7331, 0.7617], ["Zr", 0.7485, 0.0797, 0.5347], ["Hf", 0.0574, 0.9455, 0.5905], ["Hf", 0.3408, 0.8533, 0.6533], ["O", 0.4476, 0.7995, 0.4952], ["O", 0.2297, 0.8692, 0.8503], ["O", 0.2378, 0.2844, 0.9754], ["O", 0.266, 0.0122, 0.6811], ["Zr", 0.2409, 0.2094, 0.6661], ["O", 0.096, 0.1332, 0.6184], ["O", 0.4673, 0.4134, 0.8779], ["O", 0.2448, 0.2372, 0.7861], ["O", 0.8849, 0.3366, 0.644], ["O", 0.4575, 0.6313, 0.9755], ["O", 0.7217, 0.6294, 0.5903], ["O", 0.4522, 0.5408, 0.5484], ["O", 0.8543, 0.8601, 0.5721]]}, "definitions": "The barrier for holes is the channel's valence edge less the insulator's, and that for electrons is the insulator's conduction edge less the channel's. By our own rule, the glass's valence edge passes over one filled level for every 20 anions, which in oxides usually puts it 0.2 to 0.7 eV under the highest, and with nitrogen can put it further. Its conduction edge passes over up to as many empty levels that are spread over fewer than ten atoms.", "run_times": ["r²SCAN and HSE06 on the channel's crystal in our DFT code (8 atoms): 9 s on 16 vCPUs (AMD EPYC).", "melt, quench and vibrations of the glass with PET-MAD, 6 runs (99 atoms): 2,124 to 2,845 s each on 4 vCPUs (AMD EPYC).", "r²SCAN relaxation of the glass in our DFT code, 6 runs (99 atoms): 138 to 307 s each on 16 vCPUs (AMD EPYC).", "levels of the glass in our DFT code, once with HSE06 and twice with dielectric-dependent PBE0, 6 runs (99 atoms): 221 to 571 s each on 16 vCPUs (AMD EPYC, Intel Xeon).", "melt and quench of the insulator on the channel with PET-MAD, 10 runs (231 atoms): 583 to 1,008 s each on 16 vCPUs (AMD EPYC, Intel Xeon).", "r²SCAN relaxation of the stack in our DFT code, 10 runs (231 atoms): 74 to 255 s each on 16 vCPUs (AMD EPYC, Intel Xeon)."]}